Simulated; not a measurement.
{"formula": "BaSr4Ir", "space_group": "C2/m", "property": "electric field gradients and quadrupole couplings", "method": {"name": "r²SCAN", "program": "dft", "known_error": "These runs use the DFT code's usual PAW data, as the ground state did."}, "notes": ["The gradients are for atoms at rest. Vzz is the tensor's principal value of largest size. A coupling is the size of eQVzz/h, for the isotope's tabulated quadrupole moment Q (Stone, IAEA, INDC(NDS)-0833, 2021). A site's number counts its element's sites in the structure's order.", "Spin–orbit coupling is left out, which can move the gradients at and beside Ir. In our tests it moved some heavy elements' by next to nothing, and Bi's in Bi₂Se₃ by over half.", "The gradients are those of the magnetic state, whose order, uneven filling of the orbitals or slight distortion can give a site a gradient or an asymmetry that the structure's symmetry forbids. Where it makes a site's atoms differ, the largest is given. An NQR line leaves out the hyperfine field of that order, which would split it.", "The remaining notes are on the crystal's structure and ground state.", "r²SCAN can give a metal moments that are too large, or that the real one lacks, and can choose the wrong order."], "caution": "Some of these results are doubtful; see the notes after them.", "values": {"sites": {"Ba": {"Vzz_1e21_V_per_m2": 1.73, "asymmetry": 0.02, "isotope": "137Ba", "quadrupole_coupling_size_MHz": 9.85, "highest_NQR_line_MHz": 4.93}, "Sr1": {"Vzz_1e21_V_per_m2": 6.04, "asymmetry": 0.48, "isotope": "87Sr", "quadrupole_coupling_size_MHz": 44.5, "highest_NQR_line_MHz": 7.28}, "Sr2": {"Vzz_1e21_V_per_m2": -5.86, "asymmetry": 0.28, "isotope": "87Sr", "quadrupole_coupling_size_MHz": 43.2, "highest_NQR_line_MHz": 7.16}, "Sr3": {"Vzz_1e21_V_per_m2": -5.46, "asymmetry": 0.35, "isotope": "87Sr", "quadrupole_coupling_size_MHz": 40.3, "highest_NQR_line_MHz": 6.64}, "Ir": {"Vzz_1e21_V_per_m2": -11.2, "asymmetry": 0.26, "Vzz_axis": "at 16° to its shortest bond (to Ir)", "isotope": "191Ir", "quadrupole_coupling_size_MHz": 222, "highest_NQR_line_MHz": 112}}}, "structure": {"cell": {"a": 19.897, "b": 8.416, "c": 7.136, "beta": 104.86}, "sites": [["Ba", "4i", 0.1985, 0, 0.1744], ["Sr", "4g", 0, 0.2741, 0], ["Sr", "4i", 0.3263, 0, 0.7716], ["Sr", "8j", 0.1027, 0.2576, 0.6112], ["Ir", "4i", 0.4737, 0, 0.6472]], "relaxed_in": "r²SCAN", "starting_structure": "a calculated one from the Alexandria database"}, "ground_state": {"method": "r²SCAN", "program": "dft", "energy_above_hull_meV_per_atom": 82, "magnetic_order": "ferromagnetic", "kind_of_order_is_decided_in_this_method": false}, "notes_on_the_results": {"notes": ["By Löwdin's projections in the DFT code, Ir's d orbitals hold 8.26 electrons, and dxy + dx²−y² − (dxz + dyz)/2 − dz² is +0.16, with z along the axis of Vzz. These counts move charge from anions to cations, so they compare only between sites with like neighbours, and to about 0.03 electron. A positive imbalance makes Vzz more positive, but uneven p orbitals, which aren't counted, often outweigh it.", "The gradient at Ir is less sure than the known error says.", "At Ba, Sr1, Sr2 and Sr3, a coarser mesh of k-points may change the gradient by up to a quarter, or by 0.04 × 10²¹ V/m² where it is small."]}, "run_times": {"this_property": ["r²SCAN single point with electric field gradients (12 atoms, 384 k-points, spin-polarised): 10 min on 16 vCPUs (Intel Xeon).", "r²SCAN single point with electric field gradients on a coarser k-mesh as a check (12 atoms, 160 k-points, spin-polarised): 79 s on 16 vCPUs (Intel Xeon).", "r²SCAN single point (12 atoms, 160 k-points, spin-polarised): 20 min on 16 vCPUs (Intel Xeon).", "Together these used 8.3 vCPU-hours."]}}